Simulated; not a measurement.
{"formula": "Zr3Te2S4", "space_group": "P3m1", "property": "orbital make-up of the electronic states", "method": {"name": "r²SCAN+rVV10, with Löwdin's projections of the states", "program": "our DFT code", "known_error": "In our tests on 61 crystals, our DFT code and VASP agreed within 0.05 eV on a centre and 1 point on a share nine times in ten, but another choice of orbitals often changes a share by 10 to 60% of itself, and typically moves a centre by 0.1 eV, or by 0.3 for an early metal's d and 0.7 for a metal's p."}, "notes": ["Our DFT code projects the states on free atoms' orbitals, made orthogonal by Löwdin's method, and our own script averages over energy, so counts and shares are approximate.", "A shell's centre is the mean energy of the middle 80% of its filled states, over all its element's atoms, and its marks are the means around their 10% and 90% points. Its count includes its share of the bonds, so a formally empty shell has one too.", "Energies are from the Fermi level, and states are counted down to −17 eV. A shell may have gaps between its marks, so its centre is a mean and needn't be a level. Weight in a distant band can pull a mark far out, and the centre too.", "Densities of states are of both spins, and are converged to about 5%, except beside narrow peaks and in dips. Those at the Fermi level are averaged over about 0.1 eV, so beside a steep edge they take in its tail.", "The rest of the states lies in shells that aren't named, such as most elements' outer s, or in no orbital, as between the atoms. Most metals' empty p shells aren't projected on, so their neighbours' counts and shares take in part of that weight.", "These states are calculated without spin–orbit coupling, which would split Te 5p."], "caution": "The crystal's structure or ground state is in some doubt; see the notes after the results.", "values": {"filled_shells": {"Zr 4d": {"electrons_per_atom": 2.7, "centre_eV": null, "lower_mark_eV": null, "upper_mark_eV": -1.7}, "Te 5s": {"electrons_per_atom": 1.8, "centre_eV": -11.2, "lower_mark_eV": -11.8, "upper_mark_eV": -8.0}, "Te 5p": {"electrons_per_atom": 4.3, "centre_eV": -2.69, "lower_mark_eV": -4.7, "upper_mark_eV": -1.2}, "S 3p": {"electrons_per_atom": 4.6, "centre_eV": -3.89, "lower_mark_eV": -5.2, "upper_mark_eV": -2.2}}, "states_at_the_fermi_level_per_eV_per_atom": 0.12, "mean_states_per_eV_per_atom_in_ranges_from_the_fermi_level": {"−1.5 to 0 eV": 0.2, "−0.3 to 0 eV": 0.054, "0 to 0.3 eV": 0.38, "0 to 1.5 eV": 0.57}, "shares_at_the_fermi_level_percent": {"Zr 4d": 65, "S 3p": 17, "Te 5p": 11, "the rest": 6}, "states_at_the_fermi_level_per_eV_per_atom_of_its_element": {"Zr 4d": 0.24, "Te 5s": 0.001, "Te 5p": 0.063, "S 3p": 0.048}}, "structure": {"cell": {"a": 3.773, "c": 18.615}, "sites": [["Zr", "1a", 0, 0, 0], ["Zr", "1a", 0, 0, 0.3061], ["Zr", "1a", 0, 0, 0.6511], ["Te", "1b", "1/3", "2/3", 0.4095], ["Te", "1b", "1/3", "2/3", 0.7543], ["S", "1b", "1/3", "2/3", 0.0751], ["S", "1c", "2/3", "1/3", 0.2356], ["S", "1c", "2/3", "1/3", 0.5801], ["S", "1c", "2/3", "1/3", 0.9246]], "relaxed_in": "r²SCAN+rVV10", "starting_structure": "a calculated one, made by putting other elements into a structure from the Materials Project or the Crystallography Open Database and relaxing it with the learned potential PET-OMat"}, "ground_state": {"method": "r²SCAN+rVV10", "program": "our DFT code", "energy_above_hull_meV_per_atom": 14, "magnetic_order": "none"}, "notes_on_the_results": {"notes": ["Part of Zr 4d lies far down, among the s bands, which pull its lower mark down to −10.0 eV, and can pull its centre too, which comes out at −4.09 eV, so neither is given as a value.", "Within 1.5 eV of the Fermi level the density of states, per eV and atom and averaged over about 0.1 eV, is highest (1.02) at +0.75 eV. It stays above half of that from +0.23 to +0.93 eV. Within 1.5 eV of the Fermi level it is lowest (0.052) at −0.15 eV.", "The remaining notes are on the crystal's structure and ground state.", "The ground state's bands, in r²SCAN+rVV10, touch or overlap only slightly, and that functional can close a real gap.", "Spin–orbit coupling takes the ground state's density of states at the Fermi level from 0.12 to 0.15 per eV per atom."]}, "run_times": {"this_property": ["Our DFT code, r²SCAN+rVV10 single point with density of states (9 atoms, 363 k-points, 1,600-point k-mesh for the density of states): 30 s on 16 vCPUs (AMD EPYC)."]}}